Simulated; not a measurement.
{"formula": "SnTcBr6", "space_group": "C2/m", "property": "band gap", "method": {"name": "HSE06, without phonons or spin–orbit coupling", "program": "dft", "known_error": "In our one test on a magnet of a 4d or 5d metal HSE06's gap was about 2 eV wider than the measured one, and in 44 magnetic insulators of 3d metals it missed by 0.7 eV on average."}, "notes": ["Whether the gap is direct is judged in the zone of the magnetic cell, which is twice as large as the crystal's primitive cell and folds its bands.", "Spin–orbit coupling, which is left out, may change this gap.", "The remaining notes are on the crystal's structure and ground state.", "r²SCAN+rVV10 can choose the wrong magnetic order, or give one to a crystal that really has none."], "structure": {"cell": {"a": 6.802, "b": 11.162, "c": 6.67, "beta": 106.45}, "sites": [["Sn", "2a", 0, 0, 0], ["Tc", "2d", 0, 0.5, 0.5], ["Br", "4i", 0.2527, 0, 0.7196], ["Br", "8j", 0.2076, 0.3385, 0.7298]], "relaxed_in": "r²SCAN+rVV10", "starting_structure": "a calculated one from the Alexandria database"}, "values": {"band_gap_eV": 1.32, "gap_type": "indirect", "least_direct_gap_eV": 1.36, "band_gap_with_spin_orbit_eV": null}, "ground_state": {"method": "r²SCAN+rVV10", "program": "dft", "energy_above_hull_meV_per_atom": 34, "band_gap_eV": 0.85, "band_gap_with_spin_orbit_eV": 0.81, "magnetic_order": "antiferromagnetic"}, "notes_on_the_results": {"notes": ["HSE06 with spin–orbit coupling isn't set up here for magnets. The change that the coupling makes in r²SCAN+rVV10 would leave a gap of 1.29 eV, but what it does to this partly filled shell there needn't hold in HSE06."]}, "run_times": {"this_property": ["HSE06 single point with band energies (16 atoms, 18 k-points, bands at 7 k-points, spin-polarised): 63 s on 16 vCPUs (Intel Xeon).", "PBEsol+U single point (16 atoms, 9 k-points, spin-polarised): 13 s on 4 vCPUs (Intel Xeon).", "HSE06 single point (16 atoms, 18 k-points, spin-polarised): 29 s on 16 vCPUs (Intel Xeon).", "Together these used 25 vCPU-minutes."]}}